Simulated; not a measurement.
{"formula": "Ag2PdO2", "space_group": "Immm", "property": "orbital make-up of the electronic states", "method": {"name": "r²SCAN, with Löwdin's projections of the states", "program": "our DFT code", "known_error": "In our tests on 61 crystals, our DFT code and VASP agreed within 0.05 eV on a centre and 1 point on a share nine times in ten, but another choice of orbitals often changes a share by 10 to 60% of itself, and typically moves a centre by 0.1 eV, or by 0.3 for an early metal's d and 0.7 for a metal's p."}, "notes": ["Our DFT code projects the states on free atoms' orbitals, made orthogonal by Löwdin's method, and our own script averages over energy, so counts and shares are approximate.", "A shell's centre is the mean energy of the middle 80% of its filled states, over all its element's atoms, and its marks are the means around their 10% and 90% points. Its count includes its share of the bonds, so a formally empty shell has one too.", "What a shell has below the lowest energy that is counted, as in the 2s bands of N, O and F, is left out, so its count can be short.", "Energies are from the valence-band top, and states are counted down to −12 eV. A shell may have gaps between its marks, so its centre is a mean and needn't be a level. Weight in a distant band can pull a mark far out, and the centre too.", "The shares of the highest filled and the lowest empty state are means over any states that are degenerate with them. Those within 0.3 eV can differ, since a flatter band nearby can outweigh that state.", "The remaining notes are on the crystal's structure and ground state.", "r²SCAN puts Cu's and Ag's filled d levels too high, so such a compound's gap is typically 0.8 to 1.5 eV too narrow, and can close."], "caution": "Some of these results are doubtful; see the notes after them.", "structure": {"cell": {"a": 3.01, "b": 4.554, "c": 9.938}, "sites": [["Ag", "4i", 0, 0, 0.3576], ["Pd", "2a", 0, 0, 0], ["O", "4j", 0.5, 0, 0.1392]], "relaxed_in": "r²SCAN", "starting_structure": "a measured one from the Crystallography Open Database"}, "values": {"filled_shells": {"Ag 4d": {"electrons_per_atom": 9.8, "centre_eV": -3.38, "lower_mark_eV": -5.1, "upper_mark_eV": -1.9}, "Pd 4d": {"electrons_per_atom": 8.5, "centre_eV": -3.0, "lower_mark_eV": -6.2, "upper_mark_eV": -1.0}, "O 2p": {"electrons_per_atom": 5.0, "centre_eV": -4.31, "lower_mark_eV": -6.5, "upper_mark_eV": -1.0}}, "shares_within_0.3_eV_of_the_valence_band_top_percent": {"O 2p": 40, "Ag 4d": 27, "Pd 4d": 22, "the rest": 11}, "shares_within_0.3_eV_of_the_conduction_band_bottom_percent": {"Pd 4d": 37, "O 2p": 12, "Ag 4d": 4, "the rest": 47}, "shares_of_the_highest_filled_state_percent": {"O 2p": 41, "Ag 4d": 29, "Pd 4d": 20, "the rest": 9}, "shares_of_the_lowest_empty_state_percent": {"Pd 4d": 33, "Ag 4d": 6, "O 2p": 2, "the rest": 58}}, "ground_state": {"method": "r²SCAN", "program": "our DFT code", "energy_above_hull_meV_per_atom": 33, "magnetic_order": "none"}, "notes_on_the_results": {"notes": ["The rest of the states lies in shells that aren't named, such as most elements' outer s, or in no orbital, as between the atoms. At the conduction-band bottom it is so large that the named shells are a poor description. Most metals' empty p shells aren't projected on, so their neighbours' counts and shares take in part of that weight."]}, "run_times": {"this_property": ["Our DFT code, r²SCAN single point with density of states (5 atoms, 10×10×10 k-mesh, 19×19×19 k-mesh for the density of states): 14 s on 16 vCPUs (Intel Xeon)."]}}